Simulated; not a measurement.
{"formula": "Mg2CrPd9", "space_group": "P4/mmm", "property": "magnetocrystalline anisotropy and orbital moments", "method": {"name": "r²SCAN with spin–orbit coupling, in the projected form, by second variation, summed by tetrahedra", "program": "dft", "known_error": "On 20 ferromagnetic metals in our tests, given their measured structures and orders, it had the measured easy direction for 16 and the anisotropy constant within a factor of two for 10, but another order can reverse its sign. r²SCAN has no unique form for spins that can tilt. On 60 random magnets with small cells, in the DFT code but with smearing, older PAW data and coarser k-meshes, the spin–orbit part in its multicollinear form, which we trust less, differed from the projected form's by a median of 21%, and had the other sign for 6. In the projected form, second variation came within 10% of self-consistent runs for 56 of the 58 of those that had both."}, "notes": ["In the calculated order, spins are opposed in all of the Cr–Cr pairs at 3.91 Å and in none at 5.53 Å. The real crystal's pattern can be another.", "The anisotropy is for 0 K, and includes the dipolar energy. We haven't tested the orbital moments against measurements.", "The remaining notes are on the crystal's structure and ground state.", "r²SCAN puts the magnetic metals Cr, Fe and Co too low in energy beside many of their compounds, so one that has been made can seem unstable, most of all where that element is among its competing phases.", "r²SCAN can give a metal moments that are too large, or that the real one lacks, and can choose the wrong order."], "structure": {"cell": {"a": 3.913, "c": 11.782}, "sites": [["Mg", "2g", 0, 0, 0.3336], ["Cr", "1a", 0, 0, 0], ["Pd", "1c", 0.5, 0.5, 0], ["Pd", "2e", 0, 0.5, 0.5], ["Pd", "2h", 0.5, 0.5, 0.3316], ["Pd", "4i", 0, 0.5, 0.1637]], "relaxed_in": "r²SCAN", "starting_structure": "a calculated one from the Alexandria database"}, "values": {"anisotropy_constant_MJ_per_m3": -0.13, "anisotropy_energy_meV_per_magnetic_atom": -0.15, "easy_plane_at_right_angles_to": "c", "direction_is_clear_of_the_k_point_error": true, "orbital_moments_μB": {"spins along c": {"Cr": 0.007}, "spins along a": {"Cr": 0.011}}}, "ground_state": {"method": "r²SCAN", "program": "dft", "energy_above_hull_meV_per_atom": 3, "magnetic_order": "antiferromagnetic"}, "notes_on_the_results": {"notes": ["Spin–orbit coupling is added to the collinear state by second variation. In r²SCAN the spin moments within atomic spheres are Cr ±3.40 μB.", "The spins lie in the plane at right angles to c. Along c they cost 0.149 meV per magnetic atom more, so K = −0.133 MJ/m³, to within about 0.018 from the k-points and how they are summed.", "In meV per magnetic atom, the energy along a less that along c is made of −0.137 from spin–orbit coupling in second variation with smearing, −0.034 from removing the smearing and +0.021 from the dipolar fields between the atoms (without a sample's shape). Half the change in each element's spin–orbit energy is Mg +0.000, Cr +0.020, Pd −0.155. That splits what two elements cause together equally between them, and would add up to the first part if second order were exact.", "Orbital moments are means over a site's atoms, projected on orthogonalised (Löwdin) atomic orbitals, in second variation, and positive where parallel to the atom's spin.", "The dipolar part is summed over the spin density of the run without spin–orbit coupling. It leaves out each atom's field on itself, taking an atom to be all the points that lie nearest to it.", "In its projected form, r²SCAN sees the spin density only along the direction that is being tested, so a tilt of the spins away from that direction has no exchange field.", "The finest k-mesh has 1,176 points. The directions' energies are summed on it by tetrahedra, which have no smearing but converge more slowly with the k-mesh. The density, the spin and orbital moments and the elements' shares have a Gaussian smearing of 0.1 eV. The PAW data and the cutoff, of 528 eV, are the defaults of the DFT code."]}, "run_times": {"this_property": ["r²SCAN single point (24 atoms, 147 k-points, spin-polarised): 58 s on 8 vCPUs (Intel Xeon).", "NumPy and SciPy, dipolar sum over the spin density: 24 s on 8 vCPUs (Intel Xeon).", "r²SCAN single point with force-theorem magnetic anisotropy, continued from the converged state (24 atoms, 147 k-points, 1,176-point k-mesh for the non-self-consistent bands, spin-polarised): 15 min on 8 vCPUs (Intel Xeon).", "Together these used 2.1 vCPU-hours."]}}